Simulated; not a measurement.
{"formula": "Rb2SrCu3F12", "space_group": "C2/m", "property": "orbital make-up of the electronic states", "method": {"name": "r²SCAN, with Löwdin's projections of the states", "program": "our DFT code", "known_error": "In our tests on 61 crystals, our DFT code and VASP agreed within 0.05 eV on a centre and 1 point on a share nine times in ten, but another choice of orbitals often changes a share by 10 to 60% of itself, and typically moves a centre by 0.1 eV, or by 0.3 for an early metal's d and 0.7 for a metal's p."}, "notes": ["Our DFT code projects the states on free atoms' orbitals, made orthogonal by Löwdin's method, and our own script averages over energy, so counts and shares are approximate.", "A shell's centre is the mean energy of the middle 80% of its filled states, over all its element's atoms, and its marks are the means around their 10% and 90% points. Its count includes its share of the bonds, so a formally empty shell has one too.", "What a shell has below the lowest energy that is counted, as in the 2s bands of N, O and F, is left out, so its count can be short.", "Energies are from the Fermi level, and states are counted down to −12 eV, or −17 for Rb 4p. A shell may have gaps between its marks, so its centre is a mean and needn't be a level. Weight in a distant band can pull a mark far out, and the centre too.", "Densities of states are of both spins, and are converged to about 5%, except beside narrow peaks and in dips. Those at the Fermi level are averaged over about 0.1 eV, so beside a steep edge they take in its tail.", "The empty d shell of Rb isn't projected on, though those of Ca, Sr and Ba are. So the other atoms' figures take in part of that weight, and can read up to about a fifth higher than they would beside one of those three.", "The rest of the states lies in shells that aren't named, such as most elements' outer s, or in no orbital, as between the atoms. Most metals' empty p shells aren't projected on, so their neighbours' counts and shares take in part of that weight.", "The empty d shell of Sr is projected on for the shares, and not for the counts.", "The d shell of Sr is wide enough to take in part of the neighbours' states, so its weight at the Fermi level can be too high.", "These states are calculated without spin–orbit coupling, which would split Rb 4p.", "The remaining notes are on the crystal's structure and ground state.", "A non-collinear magnetic order, of which none was calculated, may be lower.", "Without a U, r²SCAN can turn an insulating oxide or halide with moments into a metal.", "r²SCAN can give a metal moments that are too large, or that the real one lacks, and can choose the wrong order."], "caution": "The crystal's structure or ground state is in some doubt; see the notes after the results.", "structure": {"cell": {"a": 12.007, "b": 7.435, "c": 7.201, "beta": 123.44}, "sites": [["Rb", "4i", 0.4026, 0, 0.6386], ["Sr", "2a", 0, 0, 0], ["Cu", "2c", 0, 0, 0.5], ["Cu", "4e", 0.25, 0.25, 0], ["F", "4i", 0.1193, 0, 0.4096], ["F", "4i", 0.2655, 0, 0.1034], ["F", "8j", 0.0952, 0.1891, 0.7126], ["F", "8j", 0.1345, 0.2823, 0.0927]], "relaxed_in": "r²SCAN", "starting_structure": "a calculated one from the Alexandria database"}, "values": {"filled_shells": {"Rb 4p": {"electrons_per_atom": 6.0, "centre_eV": -8.84, "lower_mark_eV": -9.0, "upper_mark_eV": -8.7}, "Cu 3d": {"electrons_per_atom": 8.8, "centre_eV": -3.86, "lower_mark_eV": -6.3, "upper_mark_eV": -1.8}, "F 2p": {"electrons_per_atom": 5.7, "centre_eV": -3.64, "lower_mark_eV": -6.0, "upper_mark_eV": -2.1}}, "states_at_the_fermi_level_per_eV_per_atom": 0.21, "mean_states_per_eV_per_atom_in_ranges_from_the_fermi_level": {"−1.5 to 0 eV": 0.1, "−0.3 to 0 eV": 0.11, "0 to 0.3 eV": 0.22, "0 to 1.5 eV": 0.18}, "shares_at_the_fermi_level_percent": {"Cu 3d": 64, "F 2p": 34, "the rest": 3}, "states_at_the_fermi_level_per_eV_per_atom_of_its_element": {"Sr 4d": 0.001, "Cu 3d": 0.8, "F 2p": 0.11}}, "ground_state": {"method": "r²SCAN", "program": "our DFT code", "energy_above_hull_meV_per_atom": 1, "magnetic_order": "ferrimagnetic", "kind_of_order_is_decided_in_this_method": false}, "notes_on_the_results": {"notes": ["Within 1.5 eV of the Fermi level the density of states, per eV and atom and averaged over about 0.1 eV, is highest (0.36) at +0.65 eV. It stays above half of that from +0.53 to +0.72 eV. Unaveraged, it is under 0.002, as in a gap or a very light band, from about −0.83 to −0.48 eV.", "The remaining notes are on the crystal's structure and ground state.", "The crystal's relaxation began in space group R-3m with 18 atoms in the primitive cell, and didn't keep that symmetry.", "The magnetic order is undecided, since the lowest states are too close to rank with confidence.", "The ground state's Fermi level lies about 0.5 eV above a gap of about 0.4 eV, with 1 electron between them for every 18 atoms."]}, "run_times": {"this_property": ["Our DFT code, r²SCAN single point with density of states, 2 runs (18 atoms, 6×6×6 k-mesh, 11×11×11 k-mesh for the density of states, spin-polarised): 2.8 to 3.3 min each on 16 vCPUs (Intel Xeon).", "Of these, the runs added for the analysis of the shells (methods run: r²SCAN) used 53 vCPU-minutes.", "Of these, the runs added for the analysis of the Fermi level (methods run: r²SCAN) used 45 vCPU-minutes.", "A calculation may also rest on runs that weren't added for it."]}}